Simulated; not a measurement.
{"property": "capture of carriers at a defect's level", "host": "monoclinic HfO₂", "formula": "HfO2", "space_group": "P2_1/c", "defect": "Ca on a site of Hf next to Y on a site of Hf", "symbol": "Ca_Hf–Y_Hf", "level": "(0/-1)", "series": ["Capture at the levels of Ca_Hf–Y_Hf in monoclinic HfO₂", "Capture at the (0/-1) level of Ca_Hf in monoclinic HfO₂, alone and with a neighbouring defect", "Capture at the (0/-1) level of Y_Hf in monoclinic HfO₂, alone and with a neighbouring defect"], "method": "Every value is calculated by DFT, and not measured, in our plane-wave PAW DFT code. Each is under its method's name: the screened hybrid HSE06; DD-r²SCAN, which is r²SCAN with a share of 1/ε∞ = 0.22 of unscreened exact exchange; the middle-range hybrid HISS; or plain r²SCAN, whose gap is too narrow. The cell has 144 sites, on r²SCAN's lattice, with one mean-value k-point and smooth cutoffs centred on 510 eV (HSE06 and HISS) and 540 eV (DD-r²SCAN and r²SCAN). Each charge's start came from a search of many sites, shapes and spins in r²SCAN and HSE06, on an earlier build. HSE06 relaxed those starts. To find two states that a downhill path joins, one charge's structure is then given the other charge and relaxed. Each method relaxed both states at those spins, and followed each along the line through the minima, with closed shells kept unpolarised. Lower electronic states were searched for at both minima's structures, and not at the other points. The points take a looser SCF tolerance than the default, which moved a test's energy by under 0.2 meV. Where the carrier leaves its orbital on the defect, the difference of the two curves is extended as a straight line. Levels have Kumagai and Oba's correction (Phys. Rev. B 89, 195205), and count from that method's own band edges. The ions beyond the cell are added, as a second vibration that a point charge displaces, to the relaxation energies, Huang–Rhys factors, light, barriers and cross-sections. Cross-sections follow Alkauskas, Yan and Van de Walle (Phys. Rev. B 90, 075202), on each method's anharmonic curves. All take HSE06's electron–phonon coupling with the bands within 26 meV of the edge, uncorrected for the cell's charge, and a point charge's Sommerfeld factor at HSE06's harmonic mean mass. That analysis is by our own code. There is no spin–orbit coupling, dispersion term, vibrational entropy or narrowing of the gap by vibrations.", "lab_check": {"result": "This kind missed most of the marks that were set before it was compared with measurements. Only its levels passed. The figures are HSE06's, mostly for Si, Ge and GaN, and no gate oxide or silicon nitride was checked.", "levels": "Passed in HSE06 and DD-r²SCAN, and missed in the other two. 55 of 57 were found, and missed by 0.13 eV on average (10% of the gap), and by up to 0.67. DD-r²SCAN's missed by 0.13, HISS's by 0.18 and r²SCAN's by 0.28. Differences within a host missed by 0.14 eV, which is 90% of their mean size, though those over 0.2 eV had the right sign in 93% of pairs. The only three in oxides (Ga₂O₃ and ZnO) were all about 0.4 eV too shallow (34 to 71% of their depth). HSE06's gaps of GaN and AlN are 8% too narrow, and the other hybrids' 5 to 16% too wide. Oxides' gaps may be further off.", "relaxation_energies": "Missed. 20 were too large by 0.17 eV on average (53% of the measured mean), as an offset and not a factor, and the other hybrids' were larger still. In GaN about 0.07 eV of that comes from how the measured ones are defined. Changes within a host were good to 28%, and those over 0.1 eV had the right sign in 96% of pairs. Ten phonon energies were 37% too low, largely as they leave out the ions beyond the cell.", "light": "Missed. All 16 energies were too low, by 0.45 eV on average (17%; DD-r²SCAN's missed by 12% and HISS's by 11%) and by up to 1.3 in ZnO, though changes over 0.2 eV within a host all had the right sign. Ten widths in GaN were within 11% on average, but their order was unreliable.", "cross_sections": "Missed badly. 30 of 44 got a value. The 16 that release under three times their relaxation energy were off by a median factor of 10, and by up to 10⁵. The other 14 were off by a median factor of about 6,000, and by up to 10¹⁰ or more, nearly all too low, as were all 7 at attractive centres.", "barriers": "Missed. The cross-sections' own had a value for only 11, which missed by 0.02 eV on average, or as much as their size. Of the 16 classical barriers on the curves, 8 were under 0.1 eV, and the rest were 0.12 to 2.3 eV. So a high barrier or a small cross-section here doesn't show that the real capture is slow."}, "known_error": "A random sample, of 69 levels of 25 defects, was repeated in HSE06 in a cell about twice as large, at one k-point. In gaps over 2 eV the levels moved by 0.3% of the gap on average, the relaxation energies by 1.5% of their mean and the barriers by 5% of theirs. In narrower gaps those were 1.3%, 7% and 27%, the last mostly in a few cases. Cross-sections typically moved under twofold, but at worst by over 10⁵ (in Ge). By the later, fuller set of those repeats, about one in nine distances between the minima, and one in seven Huang–Rhys factors, moved by 10% or more. Searching 26 crossings in all coordinates changed their barriers by about 20% of their mean, and lowered 5 by over 0.1 eV. In a small cell, VASP's HSE06 repeated 172 sums of the two relaxation energies to 0.3% of their mean in the wider gaps, and to 0.5% in the narrower. In one more it ended in another electronic state, and was 55% higher. A barrier that rests on an extended curve is rough. Searching 61 defects again, with three times the random moves, found a lower state at 7 of their 183 stable charges (4%).", "definitions": "Q is the mass-weighted distance along the straight line from the higher charge's minimum (x = 0) to the lower's (x = 1). A charge's relaxation energy is its energy at the other's structure above its own minimum. Its phonon energy is from the cell's curvature along Q about that minimum, and its Huang–Rhys factor counts the phonons in its relaxation. A barrier on the curves is the least classical energy at which the two states meet, with the carrier at its band's edge. Tunnelling or a crossing off the line can make a real activation energy far lower, and a repulsive centre's field adds to it. Marcus's is (released − λ)²/4λ, for the mean relaxation energy λ, where the two are within twofold. A capture is inverted if it releases more than the final charge's relaxation energy. Light's energies are vertical ones, between the level and that band's edge. They're given where they lie in the gap and both charges keep the carrier on the defect, and don't show that it glows. A width is at half height, for a Gaussian. It takes one vibration along the line for all those in the cell, and so is narrower than they would give wherever soft and stiff ones both take part. A cross-section is for direct capture by many phonons alone, into one final structure, and is the coefficient over √(3kT/m), with the density-of-states mass. It leaves out capture through excited or hydrogen-like states, other vibrations, Auger capture and light, so a real one can be far larger. The carrier is taken to be in its band, though many oxides trap holes by themselves. A host's atom between the sites, with an empty site beside it, has sometimes just swung aside by about 1 Å, with its bonds whole. A small v is a vacancy.", "notes_with_values_in_HSE06_unless_they_name_another_method": ["In this host HSE06 traps a hole with no defect, about 0.11 eV from its band's edge. So a defect binds one only by as much as its level is deeper than that."], "band_gap_eV": {"HSE06": 5.72, "DD-r²SCAN": 6.58, "HISS": 6.58, "r²SCAN": 4.59}, "level_above_valence_band_eV": {"HSE06": 0.81, "DD-r²SCAN": 1.19, "HISS": 1.27, "r²SCAN": 0.13}, "distance_between_the_minima_u½Å": {"HSE06": 3.23, "DD-r²SCAN": 3.19, "HISS": 3.28, "r²SCAN": 2.66}, "longest_move_of_an_atom_Å": {"HSE06": 0.23, "DD-r²SCAN": 0.2, "HISS": 0.2, "r²SCAN": 0.27}, "part_of_each_relaxation_energy_from_ions_beyond_the_cell_eV": 0.28, "states": [{"charge": 0, "net_spin_μB": 1, "structure_in_HSE06": "One O lies between the sites, with 1 O at 1.31 Å, 1 Ca at 2.39 Å, 1 Y at 2.47 Å and 1 Hf at 2.49 Å. One Ca lies on a 7-fold site of Hf, with 7 O at 2.15 to 2.47 Å. A 3-fold site of O is empty, 1.52 Å from the O, 2.22 Å from the Ca and 2.14 Å from the Y.", "relaxation_is_a_rough_one_from_an_extended_curve_in": "HSE06, DD-r²SCAN, HISS and r²SCAN", "relaxation_energy_eV": {"HSE06": 1.14, "DD-r²SCAN": 1.28, "HISS": 1.54, "r²SCAN": 0.8}, "phonon_energy_meV": {"HSE06": 30, "DD-r²SCAN": 32, "HISS": 33, "r²SCAN": 21}, "Huang_Rhys_factor": {"HSE06": 32.0, "DD-r²SCAN": 35.0, "HISS": 41.0, "r²SCAN": 28.0}}, {"charge": -1, "net_spin_μB": 0, "structure_in_HSE06": "One O lies between the sites, with 1 O at 1.45 Å, 1 Hf at 2.28 Å, 1 Ca at 2.29 Å and 1 Y at 2.40 Å. One Y lies on a 7-fold site of Hf, with 7 O at 2.16 to 2.40 Å.", "relaxation_energy_eV": {"HSE06": 1.48, "DD-r²SCAN": 1.53, "HISS": 1.62, "r²SCAN": 1.02}, "phonon_energy_meV": {"HSE06": 31, "DD-r²SCAN": 31, "HISS": 32, "r²SCAN": 29}, "Huang_Rhys_factor": {"HSE06": 42.0, "DD-r²SCAN": 43.0, "HISS": 45.0, "r²SCAN": 28.0}}], "electron_capture": {"reaction": "Ca_Hf–Y_Hf(0) + e⁻ → Ca_Hf–Y_Hf(-1)", "centre": "neutral", "energy_released_eV": {"HSE06": 4.91, "DD-r²SCAN": 5.39, "HISS": 5.3, "r²SCAN": 4.46}, "barrier_rests_on_an_extended_curve_in": "r²SCAN", "barrier_on_the_curves_eV": {"DD-r²SCAN": "over 2.5"}, "Marcus's_barrier_eV": {"HSE06": 2.47, "DD-r²SCAN": "over 2.5", "HISS": 2.19, "r²SCAN": "over 2.5"}, "emitted_light_eV": {"HSE06": 3.43, "DD-r²SCAN": 3.87, "HISS": 3.68, "r²SCAN": 3.44}, "its_width_at_0_K_eV": {"HSE06": 0.59, "DD-r²SCAN": 0.6, "HISS": 0.61, "r²SCAN": 0.54}, "doubts_on_the_cross_section": "In HSE06 the capture releases over three times its relaxation energy, where one vibration gives far too little, and other routes usually take over.", "direct_multiphonon_cross_section_at_300_K_cm²": {"HSE06": "under 1e-24", "DD-r²SCAN": "under 1e-24", "HISS": "under 1e-24", "r²SCAN": "under 1e-24"}, "in_HSE06": {"coupling_eV_per_u½Å": 0.0099, "coupling_taken_at": "Ca_Hf–Y_Hf(0)", "Sommerfeld_factor_at_300_K": 1.0}}, "hole_capture": {"reaction": "Ca_Hf–Y_Hf(-1) + h⁺ → Ca_Hf–Y_Hf(0)", "centre": "attractive", "energy_released_eV": {"HSE06": 0.81, "DD-r²SCAN": 1.19, "HISS": 1.27, "r²SCAN": 0.13}, "barrier_rests_on_an_extended_curve_in": "HSE06, DD-r²SCAN, HISS and r²SCAN", "barrier_on_the_curves_eV": {"HSE06": 0.03, "DD-r²SCAN": 0.0, "HISS": 0.01}, "Marcus's_barrier_eV": {"HSE06": 0.05, "DD-r²SCAN": 0.01, "HISS": 0.01, "r²SCAN": 0.17}, "absorbed_light_that_frees_the_carrier_eV": {"HSE06": 2.29, "DD-r²SCAN": 2.71, "HISS": 2.9, "r²SCAN": 1.14}, "doubts_on_the_cross_section": "A value over 1.4e-14 cm² passes what s-wave scattering allows at 300 K, so it only shows that the capture is very fast.", "direct_multiphonon_cross_section_at_300_K_cm²": {"HSE06": 1.7e-13, "DD-r²SCAN": 4.5e-13, "HISS": 2.8e-13, "r²SCAN": 1.4e-15}, "its_range_among_the_hybrids_in_decades": 0.4, "in_HSE06": {"coupling_eV_per_u½Å": 0.03, "coupling_taken_at": "Ca_Hf–Y_Hf(0)", "Sommerfeld_factor_at_300_K": 15.0, "coefficient_at_300_K_cm³_per_s": 1.1e-06, "cross_section_cm²": {"150 K": 2.9e-13, "450 K": 1.2e-13}, "its_activation_energy_near_300_K_eV": -0.02}}, "agreement_between_methods": {"the_level_lies": {"in the gap's lower half": "HSE06, DD-r²SCAN, HISS and r²SCAN"}, "the_lower_barrier_on_the_curves_is": {"the hole's": "HSE06, DD-r²SCAN, HISS and r²SCAN"}, "the_electron's_capture_is": {"inverted": "HSE06, DD-r²SCAN, HISS and r²SCAN"}, "the_hole's_capture_is": {"not inverted": "HSE06, DD-r²SCAN, HISS and r²SCAN"}, "range_of_λ_among_the_hybrids_as_percent_of_its_mean": 19}, "atoms_in_HSE06": {"orbital_that_takes_the_carrier": "By Löwdin's projections at x = 0.5 and one k-point, which can make like atoms differ, it has 42% on O1 (mostly p), 32% on O2 (mostly p) and 8% on O4 (mostly p), and 2% on the half of the atoms that is furthest from the defect.", "bonds_and_near_distances_that_change_most_Å_from_0_to_-1": ["Hf1–O1 2.490 → 2.284", "O2–Ca1 2.473 → 2.310", "O2–O1 1.309 → 1.448", "Hf1–O2 2.232 → 2.112", "O13–Hf1 2.082 → 2.192", "Hf2–O2 2.259 → 2.155"], "columns": "atom | place at x = 0, in Å from the defect's middle | move to x = 1, in Å | moments at x = 0 and 1, in μB | Bader charges likewise", "nearest_atoms": ["O1 | -0.28 0.34 0.88 | -0.06 0.00 0.03 | 0.46 0.00 | -0.39 -0.73", "Ca1 | -1.34 -1.62 0.03 | 0.02 0.07 0.05 | 0.02 0.00 | 1.58 1.58", "Y1 | 1.72 1.18 -0.30 | -0.10 -0.04 0.06 | 0.01 0.00 | 2.24 2.25", "O2 | -0.25 -0.46 1.92 | -0.12 -0.18 0.06 | 0.39 0.00 | -0.47 -0.77", "O3 | -2.04 -3.02 -1.45 | 0.02 0.02 0.01 | 0.00 0.00 | -1.40 -1.40", "O4 | 0.41 2.75 0.42 | 0.03 0.09 -0.03 | 0.05 0.00 | -1.34 -1.36", "O5 | 0.65 -2.45 0.42 | 0.03 0.00 -0.04 | 0.01 0.00 | -1.37 -1.37", "O6 | 3.26 2.35 -1.37 | -0.03 -0.02 0.02 | 0.00 0.00 | -1.41 -1.42", "O8 | 0.80 1.79 -2.23 | -0.01 -0.01 0.01 | 0.00 0.00 | -1.38 -1.38", "O9 | -2.46 -3.05 1.33 | -0.01 0.00 0.01 | 0.00 0.00 | -1.40 -1.40", "O11 | 2.76 -0.42 -1.57 | -0.02 -0.01 0.03 | 0.00 0.00 | -1.41 -1.42", "O12 | -2.29 -0.28 -1.58 | -0.03 0.01 -0.02 | 0.00 0.00 | -1.42 -1.42", "Hf1 | -1.83 0.87 2.75 | 0.11 -0.05 -0.09 | 0.01 0.00 | 2.76 2.77", "O13 | -2.80 2.30 3.92 | 0.03 0.00 -0.03 | 0.00 0.00 | -1.40 -1.41"]}, "curves_in_HSE06": {"columns": "x | Q in u½Å | the cell's energy in eV above its own minimum, of Ca_Hf–Y_Hf(0) | of Ca_Hf–Y_Hf(-1). Brackets mark a point that the curve leaves out, as one charge's electrons are changing their state there or before it, and a dash one that wasn't obtained.", "points": ["-1.42 | -4.57 | 2.602 | 7.034", "-1.05 | -3.39 | 1.406 | 5.083", "-0.70 | -2.26 | 0.610 | 3.490", "-0.36 | -1.16 | 0.155 | 2.219", "0.00 | 0.00 | 0.000 | 1.195", "0.25 | 0.81 | 0.070 | 0.669", "0.50 | 1.61 | 0.264 | 0.296", "0.75 | 2.42 | 0.530 | 0.074", "1.00 | 3.23 | (0.687) | 0.000", "1.34 | 4.34 | (0.822) | 0.138", "1.72 | 5.54 | (1.257) | 0.598", "2.10 | 6.78 | (2.027) | 1.397", "2.50 | 8.08 | (3.189) | 2.592"]}, "host_crystal": {"primitive_cell_Å": ["5.1136 0.0000 -0.0068", "0.0000 5.1816 0.0000", "-0.8647 0.0000 5.2237"], "supercell_matrix": [[-1, 2, -1], [1, 2, 1], [2, -1, -1]], "nearest_image_Å": 12.4, "means_over_directions_in_r²SCAN": {"optical_permittivity": 4.55, "static_permittivity": 17.6, "mean_longitudinal_optical_phonon_meV": 83}, "masses_of_one_band_and_valley_in_HSE06": {"electron": {"density_of_states": 1.6, "harmonic_mean": 1.3}, "hole": {"density_of_states": 3.1, "harmonic_mean": 2.7}}}, "run_times": ["HSE06 relaxation and search for lower electronic states in our DFT code, 3 runs (144 atoms): 34 to 49 s each on one H100.", "HSE06 in our DFT code: both charges' relaxations, the points of both curves, and the searches for lower electronic states (144 atoms): 255 s on one H100.", "HSE06 relaxation of the perfect supercell, and band edges in the primitive cell, in our DFT code (144 atoms): 19 s on one H200.", "HSE06 electron–phonon couplings with the band edges in our DFT code (144 atoms): 118 s on one H100.", "DD-r²SCAN in our DFT code: both charges' relaxations, the points of both curves, and the searches for lower electronic states (144 atoms): 316 s on one H100.", "DD-r²SCAN relaxation of the perfect supercell, and band edges in the primitive cell, in our DFT code (144 atoms): 17 s on one H200.", "HISS in our DFT code: both charges' relaxations, the points of both curves, and the searches for lower electronic states (144 atoms): 309 s on one H100.", "HISS relaxation of the perfect supercell, and band edges in the primitive cell, in our DFT code (144 atoms): 49 s on one H200.", "r²SCAN in our DFT code: both charges' relaxations, the points of both curves, and the searches for lower electronic states (144 atoms): 1,514 s on 32 vCPUs (AMD EPYC 9755).", "r²SCAN relaxation of the perfect supercell, and band edges in the primitive cell, in our DFT code (144 atoms): 20 s on 32 vCPUs (AMD EPYC)."]}